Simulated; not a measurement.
{"formula": "SrSeO4", "space_group": "P2_1/c", "property": "point defect", "of": {"defect": "Li on Sr's site"}, "method": {"name": "DD-RSH-CAM supercell at one k-point, with the atoms held where r²SCAN left them after a search in PBEsol, and corrected for its size", "program": "VASP 6.6.1, with our DFT code for the band gap and the permittivities, and pydefect 0.10.1 for the correction", "known_error": "Four deep acceptors' levels were 0.4 to 1.2 eV deeper than measured."}, "notes": ["Charges from +3 to −1 were calculated, in a supercell of 72 atoms whose images lie 10.1 Å apart. There, at one mean-value k-point, away from Γ, VASP relaxed 14 defect structures with PBEsol, and then, with r²SCAN, the best at each charge that the defect held. A relaxation stops, often at its first step in the second functional, once it is predicted to gain under 4 meV more in the first or 8 meV in the second, and that gain is counted. One that runs out of steps may have up to 50 meV left. The size correction (after Kumagai and Oba) uses a static permittivity of 7.4 to 9.6 by axis.", "VASP then ran DD-RSH-CAM on four of the defect's structures and on the perfect cell, with the atoms held. Those are the states that were stable in r²SCAN or might become so, and the hybrid hasn't tested any other charge. The valence-band top is the perfect cell's highest level, moved by r²SCAN's step from its k-point to the true top, and the gap of 8.6 eV is DD-RSH-CAM's by our DFT code. DD-RSH-CAM's share of exact exchange falls from 100% at short range to 35% at long range, which is the inverse of the crystal's electronic permittivity, and is half way between at 0.3 Å.", "This Li has no valence electron left to give once the defect's charge is −1, so at +1 the further holes are on the host's atoms. Only the nearest neighbours are listed, so longer bonds may be left out.", "In our tests on nine oxides of Zn, Cd or main-group metals, DD-RSH-CAM's gap was always wider than the measured one, by 0.7 eV on average. So this gap may be too wide, and levels may lie nearer one edge or both than is given.", "The remaining notes are on the crystal's structure and ground state.", "The gap in r²SCAN is typically 20 to 30% too narrow, by our tests."], "caution": "Some of these results are doubtful; see the notes after them.", "structure": {"cell": {"a": 6.871, "b": 7.355, "c": 8.665, "beta": 127.03}, "sites": [["Sr", "4e", 0.1787, 0.1567, 0.2795], ["Se", "4e", 0.3085, 0.665, 0.1935], ["O", "4e", 0.1165, 0.6621, 0.6148], ["O", "4e", 0.1913, 0.5047, 0.2469], ["O", "4e", 0.3287, 0.6099, 0.0194], ["O", "4e", 0.4108, 0.2152, 0.1241]], "relaxed_in": "r²SCAN", "starting_structure": "a measured one from the Crystallography Open Database"}, "values": {"host_band_gap_eV": 8.65, "stable_charges": [1, -1], "further_charges_may_be_stable": true, "transition_levels": [{"charges": "+1/-1", "above_valence_band_eV": 2.58, "below_conduction_band_eV": 6.07}]}, "ground_state": {"method": "r²SCAN", "program": "our DFT code", "energy_above_hull_meV_per_atom": 0, "magnetic_order": "none"}, "notes_on_the_results": {"notes": ["As the Fermi level rises through the gap, the defect's charge goes from +1 to −1. (+1/−1) lies 2.58 eV above the valence-band top and 6.07 eV below the conduction-band bottom. It takes more than one electron at once, but there the charge 0 lies 0.00 eV higher, so near that a negative U isn't shown.", "Counting from the valence-band top, the study from r²SCAN's energies, in HSE06's gap of 6.0 eV, has (+1/0) unsettled at 0.60 eV; (0/−1) at 1.72 eV. That puts (0/−1) 4.24 eV below HSE06's conduction-band bottom. That study's energy at a charge of 0 isn't plain r²SCAN's, whose self-interaction tends to spread a carrier. The trapped hole's energy is taken from its orbital, as calculated in the same structure without that carrier.", "At a charge of −1, it has 3 O at 1.96 to 2.07 Å, where Sr had 9 O at 2.57 to 2.99 Å (of which 6 O are now 2.91 to 3.71 Å away), and lies 0.9 Å off the site. At a charge of +1, it has 5 O at 1.96 to 2.63 Å, where Sr had 9 O at 2.57 to 2.99 Å (of which 4 O are now 3.02 to 3.89 Å away), and lies 1.1 Å off the site, and 2 O atoms have moved 1.1 to 1.3 Å off their sites, and two O have formed a bond of 1.44 Å.", "At a charge of +1, DD-RSH-CAM leaves a force of 2.1 eV/Å, net of any in the perfect cell, on an atom, so that state might gain up to some tenths of an eV by relaxing. With self-interaction taken out, the study in r²SCAN traps a hole 1.72 eV from the valence-band top, at a charge of 0. Methods can differ by half an eV or more on such a carrier, even on one structure."]}, "run_times": {"this_property": ["Our DFT code, r²SCAN DFPT permittivity and Born charges with their ground state (24 atoms, 36 k-points, further k-points of its own for the field's response): 16 s on 16 vCPUs (AMD EPYC).", "Our DFT code, RPA@r²SCAN dielectric matrix at one q-point with its ground state (24 atoms, 2 k-points, 1,458 empty bands, 150 eV screening cutoff): 26 s on 16 vCPUs (AMD EPYC).", "Our DFT code, DD-RSH-CAM single point (24 atoms, 20 k-points): 1.8 min on 16 vCPUs (Intel Xeon).", "Our DFT code, DD-RSH-CAM's screened stand-in single point with band energies (24 atoms, 20 k-points, bands at 1 k-point): 2.6 min on 16 vCPUs (Intel Xeon).", "Our DFT code, r²SCAN single point (24 atoms, 36 k-points): 11 s on 4 vCPUs (AMD EPYC).", "Our DFT code, HSE06 single point with band energies (24 atoms, 20 k-points, bands at 1 k-point): 1.7 min on 16 vCPUs (Intel Xeon).", "Our DFT code, r²SCAN single point with band energies (24 atoms, 60 k-points, bands at 4 k-points): 24 s on 4 vCPUs (Intel Xeon Platinum 8488C).", "Our DFT code, r²SCAN DFPT Γ-point phonons, permittivity and Born charges with their ground state (24 atoms, 36 k-points, further k-points of its own for the field's response): 53 s on 16 vCPUs (AMD EPYC).", "pydefect, finite-size charge corrections, 25 runs: 2 to 5 s each on 4 vCPUs, summing to 87 s.", "Its runs, timed or not, include those on the perfect crystal, and the semilocal search for the defect's structures."]}}